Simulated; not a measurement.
{"formula": "SrFeB", "space_group": "P4/nmm", "property": "electric field gradients and quadrupole couplings", "method": {"name": "r²SCAN+rVV10", "program": "dft", "known_error": "In our tests on 74 crystals, none a known magnet or with a U, 83 quadrupole couplings lay typically 10% from the measured ones, but small ones can be far off, and in four salts with nearly degenerate d orbitals Fe's Mössbauer splittings were mostly 1.6 to 3 times too large."}, "notes": ["The gradients are for atoms at rest. Vzz is the tensor's principal value of largest size. A coupling is the size of eQVzz/h, for the isotope's tabulated quadrupole moment Q (Stone, IAEA, INDC(NDS)-0833, 2021).", "The gradients are those of the magnetic state, whose order, uneven filling of the orbitals or slight distortion can give a site a gradient or an asymmetry that the structure's symmetry forbids. Where it makes a site's atoms differ, the largest is given. An NQR line leaves out the hyperfine field of that order, which would split it.", "The remaining notes are on the crystal's structure and ground state.", "r²SCAN puts the magnetic metals Cr, Fe and Co too low in energy beside many of their compounds, so one that has been made can seem unstable, most of all where that element is among its competing phases.", "r²SCAN+rVV10 can give a metal moments that are too large, or that the real one lacks, and can choose the wrong order."], "caution": "Some of these results are doubtful; see the notes after them.", "values": {"sites": {"Sr": {"Vzz_1e21_V_per_m2": -9.76, "asymmetry": 0.0, "isotope": "87Sr", "quadrupole_coupling_size_MHz": 72.0, "highest_NQR_line_MHz": 12.0}, "Fe": {"Vzz_1e21_V_per_m2": 6.69, "asymmetry": 0.0}, "B": {"Vzz_1e21_V_per_m2": 1.31, "asymmetry": 0.0, "Vzz_axis": "along c", "isotope": "11B", "quadrupole_coupling_size_MHz": 1.29, "highest_NQR_line_MHz": 0.644}}}, "structure": {"origin_choice": 2, "cell": {"a": 3.699, "c": 8.757}, "sites": [["Sr", "2c", 0.25, 0.25, 0.2887], ["Fe", "2a", 0.75, 0.25, 0], ["B", "2c", 0.25, 0.25, 0.9173]], "relaxed_in": "r²SCAN+rVV10", "starting_structure": "a calculated one from the Alexandria database"}, "ground_state": {"method": "r²SCAN+rVV10", "program": "dft", "energy_above_hull_meV_per_atom": 148, "magnetic_order": "antiferromagnetic"}, "notes_on_the_results": {"notes": ["By Löwdin's projections, B's p orbital along the axis of Vzz holds 0.84 electrons, and the two across it 0.93 each on average. These counts move charge from anions to cations, so they compare only between sites with like neighbours, and to about 0.03 electron. In our tests an imbalance of under 0.2 electron followed the gradient poorly.", "At Sr and Fe, a coarser mesh of k-points may change the gradient by up to a quarter, or by 0.04 × 10²¹ V/m² where it is small."]}, "run_times": {"this_property": ["r²SCAN+rVV10 single point with electric field gradients, 2 runs (12 atoms, spin-polarised): 16 s (507 k-points) and 26 s (864 k-points) on 16 vCPUs (AMD EPYC).", "r²SCAN+rVV10 single point (12 atoms, 507 k-points, spin-polarised): 31 s on 16 vCPUs (AMD EPYC).", "Together these used 19 vCPU-minutes."]}}